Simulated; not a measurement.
{"material": "amorphous SiO₂/largely crystalline HfO₂ with an oxide layer of 50% Al and 50% Dy", "family": "dipole layers between amorphous silica and largely crystalline hafnia", "design": {"dopant": "Al", "codopant": "Dy", "share": 50}, "added_cations_1e14_per_cm2": {"Al": 3.63, "Dy": 3.63}, "method": "Learned potentials made this structure. NEP89 quenched the two films, and PET-MAD relaxed them, and then, with every mass set to 25 u, melted the middle of the stack at 5000 K, held it at 3200 K for 4.5 ps, cooled it to 1400 K in 9 ps and then to 100 K, and relaxed it. r²SCAN in our DFT code at 500 eV (PAW, Γ point, dipole correction) then relaxed it for up to 12 steps, towards 0.12 eV/Å. Atoms tagged 0 stayed where the potentials put them, and those tagged 2 moved as one body. The undoped stacks' and crystalline oxides' values were calculated beforehand in our DFT code, with the same PAW files. A threshold shift is the vacuum step of a blank, which is the same stack with a layer of HfO₂, less this stack's. The learned potential is poor for open 4f shells, so it melted Y in place of Dy, and only the DFT relaxation tells the two apart. There Dy is trivalent, with its 4f electrons held in the core, so their levels are left out of the gap.", "check_against_measurements": "This method missed its check: for six elements, differences between mean shifts were 0.32 V off, where 0.25 was allowed and predicting no change gives 0.44. That supports a large change's direction, and not its size. The other quantities are unchecked. Measured with Al alone, in other stacks: +40 mV for each 10¹⁴/cm² (Suarez-Segovia et al., IEEE Electron Device Letters), and +0.12 V for 0.56 nm of its oxide (Zheng et al., IEEE Transactions on Electron Devices, 2022). Measured with Dy alone, in other stacks: about −0.25 V from a 1 nm cap, of which an unknown share reached the interface (Van Elshocht et al., Journal of Vacuum Science and Technology B 27, 209, 2009).", "limits": "There is no silicon channel, gate metal or fixed charge, and the layer was put at the interface by hand. The potentials have no explicit long-range electrostatics. PET-MAD's energies favour large dipoles more than r²SCAN's do, so it probably exaggerates differences between layers. The slab's free faces can set its gap. The melt's height is fixed by an assumed volume for each oxide, which the added thickness mostly repeats.", "note": "This is one small glass. Its step scatters from glass to glass by 0.6 to 1.2 V, depending on the layer, so only the mean of many is a prediction. A state's shares are as our DFT code divides it among the atoms, and another division would give other shares.", "caution": "Some of these results are doubtful; see the notes after them.", "zero_of_the_shifts": "The blank only adds HfO₂ to HfO₂, which should shift nothing, yet its vacuum step lies 0.26 ± 0.05 V from that of the stack with no layer, for an unknown cause. So the zero of these shifts is unsure by about that much, and those from the blank were mostly more negative than the measured ones. This layer's mean shift is negative from the blank and positive from the stack with no layer, so the calculation doesn't show which way it moves a threshold.", "threshold_shift_of_all_cells_V": {"mean": -0.203, "standard_error": 0.077, "cells": 127, "mean_from_the_stack_with_no_layer": 0.067}, "r2SCAN": {"vacuum_step_hafnia_less_silica_eV": -1.655, "slab_gap_eV": 4.12, "highest_filled_state_shares": {"Si": 0.02, "O": 0.95, "Hf": 0.0, "Al": 0.0, "Dy": 0.03}, "lowest_empty_state_shares": {"Si": 0.0, "O": 0.39, "Hf": 0.61, "Al": 0.0, "Dy": 0.0}, "threshold_shift_V": 0.054, "largest_force_left_eV_per_angstrom": 0.082, "dopants": {"Al": {"effective_coordination_number": 4.65, "oxygen_bond_angstrom": 1.825, "share_of_its_oxygens_on_Si": 0.39, "share_of_its_oxygens_on_Hf": 0.67}, "Dy": {"effective_coordination_number": 4.98, "oxygen_bond_angstrom": 2.257, "share_of_its_oxygens_on_Si": 0.67, "share_of_its_oxygens_on_Hf": 0.33}}, "Si_O_Si_bridges": 40, "oxygens_on_one_Si": 16, "O_O_bonds": 0}, "structure_from_the_learned_potentials": {"cell_angstrom": [10.5, 10.5, 29.0], "elements": "Si Si Si Si O Si O O O O O O O O Si O Si O O O O Si Si O Si O Si Si O Si O Si O O Si O O Si Si O Si O O O Si O Si O O O O O O O O Si O O O Si O O O O O O Si O O O Si O O O O Hf Hf Hf O O Hf O Hf O Hf O O Hf O O Hf Hf O O Hf Hf O O Hf Hf O O O O Hf O O Hf O Hf O O Hf O O O O O O O Hf O O O O Hf Hf O O O O O Hf Hf O O O O O O O O Hf Hf O O O O O O Al Dy O O Dy Al Dy O O Dy O Al Al O", "tags": "10110101010010101001100110010000001010010001110011011111001011010101111012222222211112211112212111111122111221212121221211121121221112221212222211111111111111111111", "positions_angstrom": [[5.359, 6.756, 13.596], [0.029, 0.477, 6.377], [5.193, 7.77, 16.43], [2.148, 2.068, 10.237], [0.359, 4.674, 5.738], [10.093, 3.558, 10.936], [9.82, 3.483, 7.76], [9.784, 3.892, 12.455], [0.684, 6.24, 7.948], [7.67, 9.133, 12.304], [0.181, 1.954, 5.726], [3.672, 9.9, 8.029], [0.628, 9.733, 9.728], [10.15, 7.222, 5.749], [4.602, 3.801, 9.689], [7.643, 7.976, 5.827], [10.364, 5.996, 9.316], [6.54, 6.491, 7.625], [8.519, 3.264, 5.457], [4.146, 9.578, 10.744], [1.946, 8.639, 11.796], [5.299, 6.483, 8.637], [2.772, 0.63, 7.428], [0.105, 8.776, 14.165], [8.198, 10.46, 11.562], [7.267, 3.893, 7.679], [9.726, 9.904, 8.898], [6.217, 2.457, 11.921], [4.418, 3.445, 8.128], [9.18, 8.419, 6.254], [9.658, 9.838, 5.578], [4.358, 3.107, 6.558], [4.987, 6.878, 5.546], [2.139, 1.494, 8.656], [0.317, 7.437, 15.095], [1.559, 10.446, 6.586], [7.77, 7.956, 19.527], [0.732, 6.16, 6.318], [6.57, 6.749, 6.037], [5.243, 8.001, 9.156], [3.713, 6.039, 6.209], [9.44, 8.628, 7.872], [3.912, 6.239, 7.813], [5.751, 2.972, 10.454], [3.928, 8.91, 9.28], [6.883, 6.362, 13.274], [8.556, 4.02, 8.634], [9.779, 0.637, 7.822], [5.688, 7.79, 14.865], [0.106, 7.299, 10.264], [2.232, 6.563, 5.816], [0.593, 2.333, 10.595], [5.18, 5.345, 9.79], [9.531, 0.463, 12.317], [8.681, 3.294, 10.08], [1.303, 8.365, 10.287], [7.074, 5.351, 5.386], [8.817, 5.601, 8.957], [9.426, 6.633, 14.737], [9.993, 3.36, 6.149], [0.407, 4.788, 10.216], [4.363, 1.596, 15.199], [3.708, 4.437, 5.861], [2.561, 1.135, 11.522], [3.584, 1.677, 6.469], [0.208, 8.042, 16.621], [7.146, 3.866, 6.055], [3.141, 3.389, 10.299], [2.586, 7.984, 9.401], [8.552, 10.151, 9.972], [3.606, 8.916, 12.124], [5.812, 2.971, 5.824], [6.417, 7.596, 17.47], [0.651, 6.637, 23.561], [7.654, 6.637, 23.554], [4.154, 0.018, 22.083], [5.903, 2.682, 23.184], [7.654, 0.02, 22.085], [5.903, 4.153, 21.791], [9.406, 6.682, 21.598], [9.403, 2.682, 23.19], [4.419, 8.007, 19.336], [5.607, 0.486, 16.328], [4.304, 2.835, 19.575], [2.42, 7.172, 19.464], [5.905, 6.681, 21.598], [9.404, 4.153, 21.8], [2.311, 2.031, 16.071], [5.864, 4.927, 18.147], [9.632, 2.878, 18.168], [6.024, 6.67, 19.355], [7.654, 5.268, 22.081], [7.65, 3.83, 23.611], [0.491, 5.335, 19.943], [0.654, 5.27, 22.086], [0.531, 4.364, 17.825], [4.069, 5.63, 19.915], [2.022, 1.562, 14.14], [0.547, 9.516, 17.854], [2.613, 1.459, 19.428], [4.426, 5.52, 14.171], [7.042, 1.11, 11.666], [2.4, 1.433, 21.601], [2.402, 9.406, 21.8], [9.256, 1.414, 19.461], [7.553, 2.707, 19.525], [0.693, 0.611, 19.756], [0.652, 0.02, 22.087], [5.905, 1.43, 21.601], [7.652, 3.961, 17.796], [2.4, 6.684, 21.603], [9.095, 10.236, 18.169], [4.154, 5.269, 22.082], [6.894, 3.503, 12.971], [4.155, 6.635, 23.556], [0.988, 3.586, 16.098], [9.402, 9.404, 21.795], [4.154, 3.828, 23.609], [4.168, 0.195, 20.009], [5.904, 9.402, 21.794], [5.899, 1.572, 19.408], [7.609, 0.238, 20.042], [7.662, 5.448, 19.951], [0.653, 1.388, 23.561], [6.275, 2.184, 17.369], [9.398, 6.595, 19.517], [2.403, 2.682, 23.187], [3.607, 4.035, 16.207], [7.652, 9.079, 23.611], [0.65, 9.08, 23.612], [6.002, 10.234, 18.302], [1.142, 0.602, 16.817], [3.86, 4.393, 18.303], [2.402, 7.932, 23.188], [4.154, 9.077, 23.61], [0.654, 3.83, 23.614], [2.197, 5.719, 18.039], [7.654, 1.387, 23.56], [0.41, 7.957, 19.392], [4.153, 1.386, 23.556], [2.404, 4.155, 21.798], [9.403, 1.433, 21.604], [5.904, 7.931, 23.184], [9.402, 7.931, 23.184], [1.666, 6.51, 15.001], [7.067, 10.166, 15.403], [3.628, 0.937, 17.715], [4.115, 6.609, 16.636], [2.075, 3.111, 18.455], [4.838, 2.254, 12.798], [3.132, 5.69, 15.503], [5.463, 3.506, 14.769], [3.547, 9.974, 13.319], [9.24, 5.428, 17.798], [7.98, 8.496, 14.23], [4.142, 9.597, 18.468], [0.883, 10.454, 13.014], [7.432, 4.072, 15.771], [2.414, 9.072, 18.535], [8.477, 4.818, 13.85], [4.433, 7.579, 12.528], [3.48, 1.238, 13.124], [7.567, 9.479, 18.736], [4.474, 9.216, 16.661]]}, "structure_after_r2SCAN": {"cell_angstrom": [10.5, 10.5, 29.0], "elements": "Si Si Si Si O Si O O O O O O O O Si O Si O O O O Si Si O Si O Si Si O Si O Si O O Si O O Si Si O Si O O O Si O Si O O O O O O O O Si O O O Si O O O O O O Si O O O Si O O O O Hf Hf Hf O O Hf O Hf O Hf O O Hf O O Hf Hf O O Hf Hf O O Hf Hf O O O O Hf O O Hf O Hf O O Hf O O O O O O O Hf O O O O Hf Hf O O O O O Hf Hf O O O O O O O O Hf Hf O O O O O O Al Dy O O Dy Al Dy O O Dy O Al Al O", "tags": "10110101010010101001100110010000001010010001110011011111001011010101111012222222211112211112212111111122111221212121221211121121221112221212222211111111111111111111", "positions_angstrom": [[5.256, 6.608, 13.285], [0.029, 0.477, 6.377], [4.917, 7.709, 16.041], [2.146, 2.056, 10.217], [0.359, 4.674, 5.738], [10.074, 3.494, 10.907], [9.82, 3.483, 7.76], [9.789, 3.839, 12.416], [0.684, 6.24, 7.948], [7.431, 8.993, 11.991], [0.181, 1.954, 5.726], [3.672, 9.9, 8.029], [0.545, 9.706, 9.867], [10.15, 7.222, 5.749], [4.552, 3.834, 9.672], [7.643, 7.976, 5.827], [10.377, 5.947, 9.308], [6.54, 6.491, 7.625], [8.519, 3.264, 5.457], [4.138, 9.615, 10.685], [1.969, 8.65, 11.762], [5.299, 6.483, 8.637], [2.772, 0.63, 7.428], [-0.108, 8.771, 13.616], [7.913, 10.402, 11.391], [7.267, 3.893, 7.679], [9.726, 9.904, 8.898], [6.05, 2.361, 11.809], [4.418, 3.445, 8.128], [9.18, 8.419, 6.254], [9.658, 9.838, 5.578], [4.358, 3.107, 6.558], [4.987, 6.878, 5.546], [2.139, 1.494, 8.656], [0.156, 7.476, 14.584], [1.559, 10.446, 6.586], [7.351, 7.863, 19.202], [0.732, 6.16, 6.318], [6.57, 6.749, 6.037], [5.242, 8.004, 9.138], [3.713, 6.039, 6.209], [9.44, 8.628, 7.872], [3.912, 6.239, 7.813], [5.733, 3.016, 10.37], [3.93, 8.908, 9.258], [6.757, 6.185, 12.957], [8.556, 4.02, 8.634], [9.779, 0.637, 7.822], [5.581, 7.636, 14.556], [0.152, 7.217, 10.291], [2.232, 6.563, 5.816], [0.568, 2.227, 10.64], [5.122, 5.374, 9.808], [9.1, 0.525, 12.276], [8.669, 3.25, 10.054], [1.317, 8.312, 10.292], [7.074, 5.351, 5.386], [8.817, 5.601, 8.957], [9.262, 6.64, 14.368], [9.993, 3.36, 6.149], [0.409, 4.687, 10.146], [3.97, 1.607, 14.845], [3.708, 4.437, 5.861], [2.541, 1.057, 11.436], [3.584, 1.677, 6.469], [0.046, 8.164, 16.078], [7.146, 3.866, 6.055], [3.092, 3.402, 10.285], [2.564, 8.001, 9.346], [8.47, 10.17, 9.857], [3.62, 8.926, 12.055], [5.812, 2.971, 5.824], [6.122, 7.65, 17.138], [0.201, 6.534, 23.094], [7.205, 6.533, 23.086], [3.704, -0.086, 21.616], [5.454, 2.579, 22.716], [7.204, -0.084, 21.618], [5.454, 4.05, 21.324], [8.956, 6.578, 21.131], [8.953, 2.579, 22.723], [4.023, 7.925, 18.862], [5.231, 0.385, 15.875], [3.869, 2.737, 19.122], [2.036, 7.114, 19.027], [5.455, 6.577, 21.131], [8.955, 4.05, 21.332], [1.954, 2.059, 15.747], [5.449, 4.87, 17.744], [9.24, 2.86, 17.872], [5.604, 6.589, 18.947], [7.204, 5.164, 21.613], [7.2, 3.727, 23.144], [0.067, 5.267, 19.499], [0.204, 5.166, 21.619], [0.141, 4.316, 17.434], [3.638, 5.573, 19.486], [1.677, 1.345, 13.915], [0.145, 9.465, 17.497], [2.102, 1.27, 18.864], [4.277, 5.404, 13.851], [6.665, 0.933, 11.439], [1.951, 1.33, 21.134], [1.953, 9.302, 21.332], [8.793, 1.274, 19.017], [7.101, 2.561, 19.098], [0.197, 0.422, 19.41], [0.202, -0.083, 21.619], [5.456, 1.327, 21.133], [7.313, 3.951, 17.542], [1.95, 6.581, 21.135], [8.655, 10.083, 17.7], [3.704, 5.165, 21.615], [6.835, 3.265, 12.901], [3.706, 6.531, 23.089], [0.56, 3.531, 15.692], [8.953, 9.301, 21.327], [3.705, 3.724, 23.142], [3.722, 0.102, 19.548], [5.455, 9.299, 21.327], [5.417, 1.469, 18.928], [7.162, 0.098, 19.569], [7.273, 5.312, 19.449], [0.203, 1.284, 23.094], [5.859, 2.134, 16.865], [8.988, 6.556, 19.081], [1.954, 2.578, 22.719], [3.207, 3.979, 15.819], [7.202, 8.975, 23.144], [0.201, 8.976, 23.145], [5.578, 10.151, 17.841], [0.878, 0.758, 16.901], [3.459, 4.311, 17.914], [1.953, 7.829, 22.72], [3.704, 8.974, 23.143], [0.204, 3.727, 23.146], [1.805, 5.685, 17.604], [7.204, 1.284, 23.093], [0.01, 7.885, 18.907], [3.703, 1.282, 23.088], [1.954, 4.051, 21.33], [8.953, 1.33, 21.137], [5.454, 7.827, 22.716], [8.953, 7.828, 22.717], [1.502, 6.546, 14.519], [6.755, 10.088, 15.054], [3.354, 0.867, 17.269], [3.87, 6.52, 16.248], [1.685, 3.062, 18.046], [4.635, 2.284, 12.619], [2.895, 5.649, 15.071], [5.284, 3.449, 14.589], [3.717, 9.94, 13.271], [8.887, 5.428, 17.373], [7.823, 8.46, 13.921], [3.76, 9.524, 18.008], [0.594, 10.557, 12.485], [7.194, 4.102, 15.536], [2.03, 9.056, 18.153], [8.337, 4.729, 13.688], [4.348, 7.494, 12.271], [3.353, 1.171, 13.098], [7.107, 9.307, 18.244], [4.105, 9.107, 16.199]]}, "notes_on_the_results": {"known_limit": "Where our DFT code holds a lanthanide's 4f shell in the core, it uses pslibrary's PAW files with an added f projector. That projector was set by agreement with VASP, so a repeat in VASP isn't wholly independent. "}, "run_times": ["melt and quench of 2 cells with the learned potential PET-MAD, 64 runs (164 atoms): 2,225 to 6,183 s each on 4 vCPUs (AMD EPYC, Intel Xeon).", "r²SCAN relaxation in our DFT code, 128 runs (164 atoms): 113 to 864 s each on 16 vCPUs (AMD EPYC, Intel Xeon).", "HSE06 single point in our DFT code, 4 runs (164 atoms): 510 to 821 s each on 16 vCPUs (AMD EPYC, Intel Xeon)."]}